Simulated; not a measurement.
{"material": "amorphous Ca₀.₅Sn₀.₅O₁.₀₉N₀.₂₇ on GaN", "family": "amorphous insulators on GaN and silicon carbide", "design": {"channel": "GaN", "host": "Ca", "guest": "Sn", "share": 0.5, "nitrogen": 0.2}, "what": "one periodic stack of amorphous Ca₀.₅Sn₀.₅O₁.₀₉N₀.₂₇ and GaN(0001), with two interfaces", "formula": "Ca26Ga120Sn26H18N136O63", "method": "Quenched from the melt with the learned potential PET-MAD, and partly relaxed in r²SCAN with the channel's inner planes held. The barriers use this stack's line-up, HSE06 edges for the channel, and dielectric-dependent PBE0 edges for the vibrating glass. The channel is two mirrored halves, whose backs are capped with hydrogen and face each other across a gap.", "check_against_measurements": {"summary": "Barriers for holes were compared with 18 photoemission values from three groups, mostly of simple oxides on GaN. A change of insulator within one group's values was 0.63 eV off, against 1.03 eV for predicting no change, but among the metal oxides alone it was hardly better than predicting no change. Barriers for electrons failed the same check (1.6 eV off, no better than no change), and oxynitrides, the interface's own dipole and the other properties are unchecked.", "properties": {"barrier for holes": {"bar": "missed, with an error in a change of 0.63 eV, where 0.5 was allowed and predicting no change gives 1.03", "least_change_taken_as_resolved": "0.65 eV"}}, "failed": {"barrier for electrons": "an error in a change of 1.63 eV, against a bar of 0.50 and 1.60 for predicting no change"}}, "caveats": ["By our own rule, a cell is partly crystallised if its cations' strongest Bragg peak is over half a perfect crystal's. Glassy ones have 0.15 to 0.4 of it, and some lie between.", "The hybrid's gaps of these glasses can miss those of real films by about 2 eV either way. Silica's is 9.9 eV against a measured 8.9 (Afanas'ev and Stesmans, 2000), and MgO's barriers on GaN are 2.3 eV for holes and 0.1 for electrons, against a measured 1.2 and 2.8 (Supardan and colleagues, 2019)."], "caution": "Some of these results are doubtful; see the notes after them.", "quench_ps": 13.8, "partly_crystallised": false, "strongest_bragg_peak_of_the_cations": 0.172, "barriers_ev": {"electrons": -0.105, "holes": -0.614}, "r2scan_gap_at_one_k_point_ev": 0.8, "largest_force_left_ev_angstrom": 0.403, "structure_from_learned_potential": {"lattice_angstrom": [[9.567, 5.524, 0.0], [-9.567, 5.524, 0.0], [0.0, 0.0, 50.817]], "sites_fractional": [["Ga", 0.9986, 0.4997, 0.5498], ["Ga", 0.1601, 0.8308, 0.5546], ["Ga", 0.0002, 0.9974, 0.5524], ["Ga", 0.1648, 0.3305, 0.5539], ["Ga", 0.3314, 0.6664, 0.5519], ["Ga", 0.3281, 0.1607, 0.5527], ["Ga", 0.4985, 0.5045, 0.5513], ["Ga", 0.6711, 0.8438, 0.5539], ["Ga", 0.4943, 0.9972, 0.5521], ["Ga", 0.6653, 0.3288, 0.5528], ["Ga", 0.8274, 0.6633, 0.5517], ["Ga", 0.8319, 0.1669, 0.5489], ["N", 0.1652, 0.6682, 0.5399], ["N", 0.3258, 0.9957, 0.5396], ["N", 0.1653, 0.166, 0.5401], ["N", 0.3283, 0.4972, 0.5397], ["N", 0.4988, 0.832, 0.5399], ["N", 0.4982, 0.3321, 0.5409], ["N", 0.665, 0.6718, 0.54], ["N", 0.8362, 0.0002, 0.5383], ["N", 0.6636, 0.1648, 0.539], ["N", 0.8294, 0.4964, 0.5395], ["N", 0.9951, 0.83, 0.5399], ["N", 0.0019, 0.3352, 0.5386], ["Ga", 0.1672, 0.6681, 0.5012], ["Ga", 0.3318, 0.9992, 0.5014], ["Ga", 0.1665, 0.1668, 0.5014], ["Ga", 0.3321, 0.4992, 0.5012], ["Ga", 0.5005, 0.8332, 0.5014], ["Ga", 0.4996, 0.3328, 0.5016], ["Ga", 0.6667, 0.6682, 0.5014], ["Ga", 0.8337, 0.999, 0.5005], ["Ga", 0.6659, 0.1664, 0.5007], ["Ga", 0.8324, 0.4994, 0.5008], ["Ga", 0.0, 0.8333, 0.5014], ["Ga", 0.0012, 0.3336, 0.5005], ["N", 0.0, 0.5, 0.4884], ["N", 0.1667, 0.8333, 0.4884], ["N", 0.0, 0.0, 0.4884], ["N", 0.1667, 0.3333, 0.4884], ["N", 0.3333, 0.6667, 0.4884], ["N", 0.3333, 0.1667, 0.4884], ["N", 0.5, 0.5, 0.4884], ["N", 0.6667, 0.8333, 0.4884], ["N", 0.5, 0.0, 0.4884], ["N", 0.6667, 0.3333, 0.4884], ["N", 0.8333, 0.6667, 0.4884], ["N", 0.8333, 0.1667, 0.4884], ["Ga", 0.0, 0.5, 0.4499], ["Ga", 0.1667, 0.8333, 0.4499], ["Ga", 0.0, 0.0, 0.4499], ["Ga", 0.1667, 0.3333, 0.4499], ["Ga", 0.3333, 0.6667, 0.4499], ["Ga", 0.3333, 0.1667, 0.4499], ["Ga", 0.5, 0.5, 0.4499], ["Ga", 0.6667, 0.8333, 0.4499], ["Ga", 0.5, 0.0, 0.4499], ["Ga", 0.6667, 0.3333, 0.4499], ["Ga", 0.8333, 0.6667, 0.4499], ["Ga", 0.8333, 0.1667, 0.4499], ["N", 0.1667, 0.6667, 0.4373], ["N", 0.3333, 1.0, 0.4373], ["N", 0.1667, 0.1667, 0.4373], ["N", 0.3333, 0.5, 0.4373], ["N", 0.5, 0.8333, 0.4373], ["N", 0.5, 0.3333, 0.4373], ["N", 0.6667, 0.6667, 0.4373], ["N", 0.8333, 1.0, 0.4373], ["N", 0.6667, 0.1667, 0.4373], ["N", 0.8333, 0.5, 0.4373], ["N", 0.0, 0.8333, 0.4373], ["N", 1.0, 0.3333, 0.4373], ["Ga", 0.1667, 0.6667, 0.3988], ["Ga", 0.3333, 1.0, 0.3988], ["Ga", 0.1667, 0.1667, 0.3988], ["Ga", 0.3333, 0.5, 0.3988], ["Ga", 0.5, 0.8333, 0.3988], ["Ga", 0.5, 0.3333, 0.3988], ["Ga", 0.6667, 0.6667, 0.3988], ["Ga", 0.8333, 1.0, 0.3988], ["Ga", 0.6667, 0.1667, 0.3988], ["Ga", 0.8333, 0.5, 0.3988], ["Ga", 0.0, 0.8333, 0.3988], ["Ga", 1.0, 0.3333, 0.3988], ["N", 0.0, 0.5, 0.3862], ["N", 0.1667, 0.8333, 0.3862], ["N", 0.0, 0.0, 0.3862], ["N", 0.1667, 0.3333, 0.3862], ["N", 0.3333, 0.6667, 0.3862], ["N", 0.3333, 0.1667, 0.3862], ["N", 0.5, 0.5, 0.3862], ["N", 0.6667, 0.8333, 0.3862], ["N", 0.5, 0.0, 0.3862], ["N", 0.6667, 0.3333, 0.3862], ["N", 0.8333, 0.6667, 0.3862], ["N", 0.8333, 0.1667, 0.3862], ["Ga", 0.0, 0.5, 0.3477], ["Ga", 0.1667, 0.8333, 0.3477], ["Ga", 0.0, 0.0, 0.3477], ["Ga", 0.1667, 0.3333, 0.3477], ["Ga", 0.3333, 0.6667, 0.3477], ["Ga", 0.3333, 0.1667, 0.3477], ["Ga", 0.5, 0.5, 0.3477], ["Ga", 0.6667, 0.8333, 0.3477], ["Ga", 0.5, 0.0, 0.3477], ["Ga", 0.6667, 0.3333, 0.3477], ["Ga", 0.8333, 0.6667, 0.3477], ["Ga", 0.8333, 0.1667, 0.3477], ["N", 0.1667, 0.6667, 0.3351], ["N", 0.3333, 1.0, 0.3351], ["N", 0.1667, 0.1667, 0.3351], ["N", 0.3333, 0.5, 0.3351], ["N", 0.5, 0.8333, 0.3351], ["N", 0.5, 0.3333, 0.3351], ["N", 0.6667, 0.6667, 0.3351], ["N", 0.8333, 1.0, 0.3351], ["N", 0.6667, 0.1667, 0.3351], ["N", 0.8333, 0.5, 0.3351], ["N", 0.0, 0.8333, 0.3351], ["N", 1.0, 0.3333, 0.3351], ["H", 0.3333, 1.0, 0.315], ["H", 0.1667, 0.1667, 0.315], ["H", 0.3333, 0.5, 0.315], ["H", 0.5, 0.8333, 0.315], ["H", 0.6667, 0.6667, 0.315], ["H", 0.6667, 0.1667, 0.315], ["H", 0.8333, 0.5, 0.315], ["H", 0.0, 0.8333, 0.315], ["H", 1.0, 0.3333, 0.315], ["Ga", 0.0034, 0.4993, 0.0006], ["Ga", 0.1699, 0.8333, 0.9965], ["Ga", 0.0057, 0.997, 0.9975], ["Ga", 0.1669, 0.3308, 0.999], ["Ga", 0.333, 0.6587, 0.9991], ["Ga", 0.3348, 0.1657, 0.0071], ["Ga", 0.5019, 0.4944, 0.9993], ["Ga", 0.6697, 0.8299, 0.0007], ["Ga", 0.5046, 0.9996, 0.9999], ["Ga", 0.6714, 0.3281, 0.0007], ["Ga", 0.8369, 0.6632, 0.9998], ["Ga", 0.837, 0.1631, 0.0001], ["N", 0.1713, 0.6686, 0.0114], ["N", 0.3356, 0.9977, 0.012], ["N", 0.1676, 0.165, 0.0131], ["N", 0.3358, 0.4951, 0.0121], ["N", 0.4997, 0.8293, 0.0121], ["N", 0.5049, 0.3301, 0.0133], ["N", 0.6677, 0.6615, 0.0123], ["N", 0.8385, 0.9973, 0.012], ["N", 0.6703, 0.1627, 0.0129], ["N", 0.8347, 0.4967, 0.0131], ["N", 0.0041, 0.8307, 0.0116], ["N", 0.0019, 0.3314, 0.0129], ["Ga", 0.1676, 0.6675, 0.0503], ["Ga", 0.3331, 0.9972, 0.0514], ["Ga", 0.1645, 0.1664, 0.0516], ["Ga", 0.3335, 0.4994, 0.0507], ["Ga", 0.4998, 0.8322, 0.0507], ["Ga", 0.5023, 0.3349, 0.052], ["Ga", 0.6671, 0.666, 0.0508], ["Ga", 0.8344, 0.9998, 0.0506], ["Ga", 0.6675, 0.1661, 0.0512], ["Ga", 0.834, 0.5002, 0.0512], ["Ga", 0.001, 0.8334, 0.0502], ["Ga", 0.0002, 0.3332, 0.051], ["N", 0.0, 0.5, 0.0637], ["N", 0.1667, 0.8333, 0.0637], ["N", 0.0, 0.0, 0.0637], ["N", 0.1667, 0.3333, 0.0637], ["N", 0.3333, 0.6667, 0.0637], ["N", 0.3333, 0.1667, 0.0637], ["N", 0.5, 0.5, 0.0637], ["N", 0.6667, 0.8333, 0.0637], ["N", 0.5, 0.0, 0.0637], ["N", 0.6667, 0.3333, 0.0637], ["N", 0.8333, 0.6667, 0.0637], ["N", 0.8333, 0.1667, 0.0637], ["Ga", 0.0, 0.5, 0.1022], ["Ga", 0.1667, 0.8333, 0.1022], ["Ga", 0.0, 0.0, 0.1022], ["Ga", 0.1667, 0.3333, 0.1022], ["Ga", 0.3333, 0.6667, 0.1022], ["Ga", 0.3333, 0.1667, 0.1022], ["Ga", 0.5, 0.5, 0.1022], ["Ga", 0.6667, 0.8333, 0.1022], ["Ga", 0.5, 0.0, 0.1022], ["Ga", 0.6667, 0.3333, 0.1022], ["Ga", 0.8333, 0.6667, 0.1022], ["Ga", 0.8333, 0.1667, 0.1022], ["N", 0.1667, 0.6667, 0.1148], ["N", 0.3333, 1.0, 0.1148], ["N", 0.1667, 0.1667, 0.1148], ["N", 0.3333, 0.5, 0.1148], ["N", 0.5, 0.8333, 0.1148], ["N", 0.5, 0.3333, 0.1148], ["N", 0.6667, 0.6667, 0.1148], ["N", 0.8333, 1.0, 0.1148], ["N", 0.6667, 0.1667, 0.1148], ["N", 0.8333, 0.5, 0.1148], ["N", 0.0, 0.8333, 0.1148], ["N", 1.0, 0.3333, 0.1148], ["Ga", 0.1667, 0.6667, 0.1533], ["Ga", 0.3333, 1.0, 0.1533], ["Ga", 0.1667, 0.1667, 0.1533], ["Ga", 0.3333, 0.5, 0.1533], ["Ga", 0.5, 0.8333, 0.1533], ["Ga", 0.5, 0.3333, 0.1533], ["Ga", 0.6667, 0.6667, 0.1533], ["Ga", 0.8333, 1.0, 0.1533], ["Ga", 0.6667, 0.1667, 0.1533], ["Ga", 0.8333, 0.5, 0.1533], ["Ga", 0.0, 0.8333, 0.1533], ["Ga", 1.0, 0.3333, 0.1533], ["N", 0.0, 0.5, 0.1659], ["N", 0.1667, 0.8333, 0.1659], ["N", 0.0, 0.0, 0.1659], ["N", 0.1667, 0.3333, 0.1659], ["N", 0.3333, 0.6667, 0.1659], ["N", 0.3333, 0.1667, 0.1659], ["N", 0.5, 0.5, 0.1659], ["N", 0.6667, 0.8333, 0.1659], ["N", 0.5, 0.0, 0.1659], ["N", 0.6667, 0.3333, 0.1659], ["N", 0.8333, 0.6667, 0.1659], ["N", 0.8333, 0.1667, 0.1659], ["Ga", 0.0, 0.5, 0.2044], ["Ga", 0.1667, 0.8333, 0.2044], ["Ga", 0.0, 0.0, 0.2044], ["Ga", 0.1667, 0.3333, 0.2044], ["Ga", 0.3333, 0.6667, 0.2044], ["Ga", 0.3333, 0.1667, 0.2044], ["Ga", 0.5, 0.5, 0.2044], ["Ga", 0.6667, 0.8333, 0.2044], ["Ga", 0.5, 0.0, 0.2044], ["Ga", 0.6667, 0.3333, 0.2044], ["Ga", 0.8333, 0.6667, 0.2044], ["Ga", 0.8333, 0.1667, 0.2044], ["N", 0.1667, 0.6667, 0.217], ["N", 0.3333, 1.0, 0.217], ["N", 0.1667, 0.1667, 0.217], ["N", 0.3333, 0.5, 0.217], ["N", 0.5, 0.8333, 0.217], ["N", 0.5, 0.3333, 0.217], ["N", 0.6667, 0.6667, 0.217], ["N", 0.8333, 1.0, 0.217], ["N", 0.6667, 0.1667, 0.217], ["N", 0.8333, 0.5, 0.217], ["N", 0.0, 0.8333, 0.217], ["N", 1.0, 0.3333, 0.217], ["H", 0.3333, 1.0, 0.2371], ["H", 0.1667, 0.1667, 0.2371], ["H", 0.3333, 0.5, 0.2371], ["H", 0.5, 0.8333, 0.2371], ["H", 0.6667, 0.6667, 0.2371], ["H", 0.6667, 0.1667, 0.2371], ["H", 0.8333, 0.5, 0.2371], ["H", 0.0, 0.8333, 0.2371], ["H", 1.0, 0.3333, 0.2371], ["O", 0.2712, 0.4069, 0.7271], ["N", 0.9923, 0.8937, 0.755], ["Ca", 0.043, 0.6611, 0.9316], ["Sn", 0.6866, 0.3302, 0.7629], ["N", 0.7932, 0.0791, 0.6505], ["O", 0.6948, 0.8889, 0.5893], ["Ca", 0.0864, 0.6408, 0.7588], ["N", 0.7738, 0.0427, 0.7523], ["N", 0.5749, 0.9822, 0.7025], ["O", 0.8478, 0.1723, 0.9631], ["O", 0.02, 0.8387, 0.9151], ["O", 0.5219, 0.6903, 0.7301], ["Ca", 0.9551, 0.3674, 0.8064], ["Sn", 0.1731, 0.9956, 0.9356], ["O", 0.2179, 0.9298, 0.7963], ["N", 0.5398, 0.1153, 0.7626], ["O", 0.7733, 0.1569, 0.8112], ["O", 0.3389, 0.0418, 0.9114], ["Sn", 0.9129, 0.1373, 0.5949], ["O", 0.1562, 0.4346, 0.8299], ["Sn", 0.787, 0.4567, 0.8808], ["Sn", 0.7985, 0.8998, 0.6611], ["O", 0.4166, 0.3416, 0.637], ["O", 0.5883, 0.6249, 0.83], ["Sn", 0.4998, 0.8261, 0.9491], ["O", 0.6807, 0.3218, 0.9639], ["Ca", 0.3418, 0.234, 0.8816], ["N", 0.6629, 0.3208, 0.5921], ["O", 0.4864, 0.0536, 0.819], ["O", 0.8315, 0.6494, 0.9635], ["Sn", 0.4454, 0.227, 0.666], ["O", 0.5886, 0.3585, 0.8686], ["Ca", 0.7369, 0.5421, 0.8242], ["Sn", 0.4469, 0.0068, 0.7291], ["Sn", 0.8724, 0.342, 0.944], ["O", 0.1765, 0.5524, 0.6429], ["O", 0.8383, 0.6408, 0.865], ["N", 0.1322, 0.3106, 0.5924], ["O", 0.1448, 0.8713, 0.8603], ["Ca", 0.3378, 0.4502, 0.9345], ["O", 0.3707, 0.641, 0.6873], ["O", 0.2889, 0.1425, 0.8371], ["Ca", 0.3164, 0.9485, 0.6139], ["O", 0.2548, 0.5633, 0.7686], ["O", 0.3451, 0.4416, 0.889], ["O", 0.0018, 0.0136, 0.59], ["Sn", 0.7042, 0.154, 0.6796], ["Ca", 0.9677, 0.3107, 0.7333], ["Sn", 0.6668, 0.8909, 0.7261], ["O", 0.1062, 0.543, 0.72], ["N", 0.796, 0.4373, 0.9198], ["O", 0.6546, 0.7184, 0.6475], ["O", 0.0043, 0.5052, 0.9646], ["O", 0.4491, 0.3735, 0.6898], ["O", 0.3463, 0.6476, 0.9621], ["O", 0.9921, 0.489, 0.5878], ["O", 0.3144, 0.8075, 0.7369], ["N", 0.7302, 0.864, 0.8655], ["Ca", 0.8215, 0.817, 0.9369], ["O", 0.9899, 0.9449, 0.6516], ["O", 0.8668, 0.4158, 0.8486], ["O", 0.1917, 0.1795, 0.9199], ["O", 0.9686, 0.6458, 0.8028], ["Sn", 0.0107, 0.8377, 0.7924], ["N", 0.606, 0.2102, 0.6531], ["O", 0.3049, 0.7759, 0.8417], ["O", 0.2732, 0.0641, 0.6514], ["Sn", 0.4215, 0.3158, 0.7275], ["Sn", 0.1599, 0.4945, 0.6059], ["Sn", 0.9301, 0.0266, 0.7709], ["Sn", 0.6137, 0.022, 0.7897], ["O", 0.6967, 0.1498, 0.8847], ["O", 0.3219, 0.6515, 0.5886], ["Ca", 0.1364, 0.9384, 0.6846], ["Sn", 0.8099, 0.057, 0.8815], ["Sn", 0.4953, 0.343, 0.6024], ["O", 0.4992, 0.4509, 0.9639], ["O", 0.8135, 0.6395, 0.5879], ["N", 0.0478, 0.2389, 0.779], ["N", 0.3842, 0.311, 0.7657], ["O", 0.8622, 0.0151, 0.9165], ["N", 0.914, 0.9374, 0.8103], ["O", 0.6292, 0.3819, 0.7299], ["O", 0.1634, 0.326, 0.9635], ["O", 0.484, 0.0071, 0.5869], ["O", 0.6426, 0.6013, 0.9181], ["Ca", 0.0624, 0.6389, 0.8488], ["O", 0.4468, 0.8544, 0.6351], ["Ca", 0.5549, 0.1031, 0.9214], ["Sn", 0.2904, 0.9493, 0.8331], ["O", 0.4945, 0.5075, 0.588], ["Ca", 0.5313, 0.7142, 0.6111], ["Ca", 0.3626, 0.6375, 0.8172], ["O", 0.6617, 0.8231, 0.9643], ["Ca", 0.5578, 0.6099, 0.6868], ["N", 0.8973, 0.172, 0.635], ["Ca", 0.9577, 0.8701, 0.8748], ["Ca", 0.9569, 0.8108, 0.614], ["Ca", 0.5721, 0.5997, 0.8764], ["Ca", 0.4087, 0.1847, 0.7975], ["O", 0.998, 0.3122, 0.9193], ["Sn", 0.7039, 0.8364, 0.826], ["O", 0.514, 0.9989, 0.9637], ["O", 0.6463, 0.3531, 0.7995], ["Sn", 0.6741, 0.4885, 0.9445], ["O", 0.0007, 0.1679, 0.8662], ["O", 0.1342, 0.8273, 0.5902], ["Sn", 0.3116, 0.6185, 0.7269], ["N", 0.0227, 0.0045, 0.9609], ["Sn", 0.0202, 0.165, 0.94], ["Sn", 0.8326, 0.4917, 0.6072], ["Sn", 0.2417, 0.3724, 0.7674], ["Ca", 0.1273, 0.4085, 0.8783], ["Ca", 0.2979, 0.8212, 0.8878], ["O", 0.3637, 0.1127, 0.7093], ["O", 0.4889, 0.8687, 0.9128], ["Ca", 0.1, 0.1898, 0.8279], ["O", 0.1883, 0.8511, 0.9602], ["N", 0.5678, 0.8292, 0.7985], ["Ca", 0.6361, 0.083, 0.617], ["O", 0.1707, 0.7668, 0.6751], ["O", 0.7647, 0.8384, 0.6986], ["O", 0.9086, 0.5868, 0.6397], ["O", 0.328, 0.1676, 0.5901], ["O", 0.8708, 0.3077, 0.6949], ["Ca", 0.6596, 0.2098, 0.8434], ["Sn", 0.3169, 0.7354, 0.6617], ["Ca", 0.0007, 0.5217, 0.6763], ["O", 0.1128, 0.6097, 0.8917], ["O", 0.8908, 0.4109, 0.7623], ["Ca", 0.1717, 0.1598, 0.6243]]}, "structure_after_r2scan": {"lattice_angstrom": [[9.567, 5.524, 0.0], [-9.567, 5.524, 0.0], [0.0, 0.0, 50.817]], "sites_fractional": [["Ga", 0.9982, 0.5, 0.55], ["Ga", 0.1599, 0.8317, 0.5548], ["Ga", 0.9994, 0.9988, 0.5528], ["Ga", 0.1628, 0.3308, 0.5541], ["Ga", 0.3309, 0.6671, 0.5521], ["Ga", 0.3277, 0.1618, 0.5525], ["Ga", 0.4982, 0.5062, 0.5511], ["Ga", 0.6715, 0.8444, 0.5541], ["Ga", 0.4949, 0.9983, 0.5525], ["Ga", 0.6648, 0.3297, 0.5527], ["Ga", 0.8277, 0.6648, 0.5518], ["Ga", 0.8316, 0.167, 0.5498], ["N", 0.1647, 0.6688, 0.54], ["N", 0.3263, 0.9969, 0.5397], ["N", 0.1647, 0.1669, 0.5401], ["N", 0.3274, 0.4977, 0.5398], ["N", 0.4988, 0.8325, 0.5401], ["N", 0.498, 0.3334, 0.5407], ["N", 0.6653, 0.6724, 0.5398], ["N", 0.8361, 0.001, 0.5383], ["N", 0.664, 0.1658, 0.5391], ["N", 0.8295, 0.4977, 0.5395], ["N", 0.9954, 0.8317, 0.54], ["N", 0.0009, 0.3358, 0.5386], ["Ga", 0.1672, 0.6682, 0.5013], ["Ga", 0.3319, 0.9992, 0.5015], ["Ga", 0.1662, 0.1669, 0.5015], ["Ga", 0.3317, 0.4993, 0.5013], ["Ga", 0.5005, 0.8333, 0.5016], ["Ga", 0.4995, 0.333, 0.5015], ["Ga", 0.6669, 0.6686, 0.5014], ["Ga", 0.8336, 0.9991, 0.5007], ["Ga", 0.666, 0.1664, 0.5008], ["Ga", 0.8325, 0.4996, 0.5009], ["Ga", 0.0, 0.8337, 0.5016], ["Ga", 0.0009, 0.3336, 0.5006], ["N", 0.0, 0.5, 0.4884], ["N", 0.1667, 0.8333, 0.4884], ["N", 0.0, 0.0, 0.4884], ["N", 0.1667, 0.3333, 0.4884], ["N", 0.3333, 0.6667, 0.4884], ["N", 0.3333, 0.1667, 0.4884], ["N", 0.5, 0.5, 0.4884], ["N", 0.6667, 0.8333, 0.4884], ["N", 0.5, 0.0, 0.4884], ["N", 0.6667, 0.3333, 0.4884], ["N", 0.8333, 0.6667, 0.4884], ["N", 0.8333, 0.1667, 0.4884], ["Ga", 0.0, 0.5, 0.4499], ["Ga", 0.1667, 0.8333, 0.4499], ["Ga", 0.0, 0.0, 0.4499], ["Ga", 0.1667, 0.3333, 0.4499], ["Ga", 0.3333, 0.6667, 0.4499], ["Ga", 0.3333, 0.1667, 0.4499], ["Ga", 0.5, 0.5, 0.4499], ["Ga", 0.6667, 0.8333, 0.4499], ["Ga", 0.5, 0.0, 0.4499], ["Ga", 0.6667, 0.3333, 0.4499], ["Ga", 0.8333, 0.6667, 0.4499], ["Ga", 0.8333, 0.1667, 0.4499], ["N", 0.1667, 0.6667, 0.4373], ["N", 0.3333, 1.0, 0.4373], ["N", 0.1667, 0.1667, 0.4373], ["N", 0.3333, 0.5, 0.4373], ["N", 0.5, 0.8333, 0.4373], ["N", 0.5, 0.3333, 0.4373], ["N", 0.6667, 0.6667, 0.4373], ["N", 0.8333, 1.0, 0.4373], ["N", 0.6667, 0.1667, 0.4373], ["N", 0.8333, 0.5, 0.4373], ["N", 0.0, 0.8333, 0.4373], ["N", 1.0, 0.3333, 0.4373], ["Ga", 0.1667, 0.6667, 0.3988], ["Ga", 0.3333, 1.0, 0.3988], ["Ga", 0.1667, 0.1667, 0.3988], ["Ga", 0.3333, 0.5, 0.3988], ["Ga", 0.5, 0.8333, 0.3988], ["Ga", 0.5, 0.3333, 0.3988], ["Ga", 0.6667, 0.6667, 0.3988], ["Ga", 0.8333, 1.0, 0.3988], ["Ga", 0.6667, 0.1667, 0.3988], ["Ga", 0.8333, 0.5, 0.3988], ["Ga", 0.0, 0.8333, 0.3988], ["Ga", 1.0, 0.3333, 0.3988], ["N", 0.0, 0.5, 0.3862], ["N", 0.1667, 0.8333, 0.3862], ["N", 0.0, 0.0, 0.3862], ["N", 0.1667, 0.3333, 0.3862], ["N", 0.3333, 0.6667, 0.3862], ["N", 0.3333, 0.1667, 0.3862], ["N", 0.5, 0.5, 0.3862], ["N", 0.6667, 0.8333, 0.3862], ["N", 0.5, 0.0, 0.3862], ["N", 0.6667, 0.3333, 0.3862], ["N", 0.8333, 0.6667, 0.3862], ["N", 0.8333, 0.1667, 0.3862], ["Ga", 0.0, 0.5, 0.3477], ["Ga", 0.1667, 0.8333, 0.3477], ["Ga", 0.0, 0.0, 0.3477], ["Ga", 0.1667, 0.3333, 0.3477], ["Ga", 0.3333, 0.6667, 0.3477], ["Ga", 0.3333, 0.1667, 0.3477], ["Ga", 0.5, 0.5, 0.3477], ["Ga", 0.6667, 0.8333, 0.3477], ["Ga", 0.5, 0.0, 0.3477], ["Ga", 0.6667, 0.3333, 0.3477], ["Ga", 0.8333, 0.6667, 0.3477], ["Ga", 0.8333, 0.1667, 0.3477], ["N", 0.1667, 0.6667, 0.3351], ["N", 0.3333, 1.0, 0.3351], ["N", 0.1667, 0.1667, 0.3351], ["N", 0.3333, 0.5, 0.3351], ["N", 0.5, 0.8333, 0.3351], ["N", 0.5, 0.3333, 0.3351], ["N", 0.6667, 0.6667, 0.3351], ["N", 0.8333, 1.0, 0.3351], ["N", 0.6667, 0.1667, 0.3351], ["N", 0.8333, 0.5, 0.3351], ["N", 0.0, 0.8333, 0.3351], ["N", 1.0, 0.3333, 0.3351], ["H", 0.3333, 1.0, 0.315], ["H", 0.1667, 0.1667, 0.315], ["H", 0.3333, 0.5, 0.315], ["H", 0.5, 0.8333, 0.315], ["H", 0.6667, 0.6667, 0.315], ["H", 0.6667, 0.1667, 0.315], ["H", 0.8333, 0.5, 0.315], ["H", 0.0, 0.8333, 0.315], ["H", 1.0, 0.3333, 0.315], ["Ga", 0.0029, 0.5012, 0.0001], ["Ga", 0.1683, 0.8347, 0.9966], ["Ga", 0.0053, 0.999, 0.9976], ["Ga", 0.1678, 0.3343, 0.9992], ["Ga", 0.3347, 0.6633, 0.9987], ["Ga", 0.3346, 0.1683, 0.0067], ["Ga", 0.5016, 0.496, 1.0], ["Ga", 0.6695, 0.8337, 0.001], ["Ga", 0.504, 0.004, 0.9996], ["Ga", 0.6709, 0.3304, 0.0004], ["Ga", 0.836, 0.6658, 0.0002], ["Ga", 0.8375, 0.1663, 0.9999], ["N", 0.1713, 0.6702, 0.0113], ["N", 0.3345, 0.9996, 0.012], ["N", 0.1677, 0.1678, 0.0131], ["N", 0.3363, 0.4992, 0.0122], ["N", 0.4999, 0.8337, 0.0121], ["N", 0.5052, 0.3316, 0.0137], ["N", 0.6672, 0.6647, 0.0125], ["N", 0.8389, 0.0005, 0.0122], ["N", 0.6707, 0.1654, 0.0128], ["N", 0.8346, 0.4988, 0.013], ["N", 0.0038, 0.8329, 0.0119], ["N", 0.0024, 0.3342, 0.0129], ["Ga", 0.1675, 0.6676, 0.0501], ["Ga", 0.333, 0.9976, 0.0512], ["Ga", 0.1645, 0.1668, 0.0515], ["Ga", 0.3335, 0.5001, 0.0506], ["Ga", 0.4996, 0.8329, 0.0507], ["Ga", 0.5023, 0.3348, 0.0521], ["Ga", 0.667, 0.6665, 0.0509], ["Ga", 0.8346, 0.0005, 0.0506], ["Ga", 0.6676, 0.1665, 0.0511], ["Ga", 0.8339, 0.5003, 0.0511], ["Ga", 0.0009, 0.8336, 0.0503], ["Ga", 0.0002, 0.3336, 0.0509], ["N", 0.0, 0.5, 0.0637], ["N", 0.1667, 0.8333, 0.0637], ["N", 0.0, 0.0, 0.0637], ["N", 0.1667, 0.3333, 0.0637], ["N", 0.3333, 0.6667, 0.0637], ["N", 0.3333, 0.1667, 0.0637], ["N", 0.5, 0.5, 0.0637], ["N", 0.6667, 0.8333, 0.0637], ["N", 0.5, 0.0, 0.0637], ["N", 0.6667, 0.3333, 0.0637], ["N", 0.8333, 0.6667, 0.0637], ["N", 0.8333, 0.1667, 0.0637], ["Ga", 0.0, 0.5, 0.1022], ["Ga", 0.1667, 0.8333, 0.1022], ["Ga", 0.0, 0.0, 0.1022], ["Ga", 0.1667, 0.3333, 0.1022], ["Ga", 0.3333, 0.6667, 0.1022], ["Ga", 0.3333, 0.1667, 0.1022], ["Ga", 0.5, 0.5, 0.1022], ["Ga", 0.6667, 0.8333, 0.1022], ["Ga", 0.5, 0.0, 0.1022], ["Ga", 0.6667, 0.3333, 0.1022], ["Ga", 0.8333, 0.6667, 0.1022], ["Ga", 0.8333, 0.1667, 0.1022], ["N", 0.1667, 0.6667, 0.1148], ["N", 0.3333, 1.0, 0.1148], ["N", 0.1667, 0.1667, 0.1148], ["N", 0.3333, 0.5, 0.1148], ["N", 0.5, 0.8333, 0.1148], ["N", 0.5, 0.3333, 0.1148], ["N", 0.6667, 0.6667, 0.1148], ["N", 0.8333, 1.0, 0.1148], ["N", 0.6667, 0.1667, 0.1148], ["N", 0.8333, 0.5, 0.1148], ["N", 0.0, 0.8333, 0.1148], ["N", 1.0, 0.3333, 0.1148], ["Ga", 0.1667, 0.6667, 0.1533], ["Ga", 0.3333, 1.0, 0.1533], ["Ga", 0.1667, 0.1667, 0.1533], ["Ga", 0.3333, 0.5, 0.1533], ["Ga", 0.5, 0.8333, 0.1533], ["Ga", 0.5, 0.3333, 0.1533], ["Ga", 0.6667, 0.6667, 0.1533], ["Ga", 0.8333, 1.0, 0.1533], ["Ga", 0.6667, 0.1667, 0.1533], ["Ga", 0.8333, 0.5, 0.1533], ["Ga", 0.0, 0.8333, 0.1533], ["Ga", 1.0, 0.3333, 0.1533], ["N", 0.0, 0.5, 0.1659], ["N", 0.1667, 0.8333, 0.1659], ["N", 0.0, 0.0, 0.1659], ["N", 0.1667, 0.3333, 0.1659], ["N", 0.3333, 0.6667, 0.1659], ["N", 0.3333, 0.1667, 0.1659], ["N", 0.5, 0.5, 0.1659], ["N", 0.6667, 0.8333, 0.1659], ["N", 0.5, 0.0, 0.1659], ["N", 0.6667, 0.3333, 0.1659], ["N", 0.8333, 0.6667, 0.1659], ["N", 0.8333, 0.1667, 0.1659], ["Ga", 0.0, 0.5, 0.2044], ["Ga", 0.1667, 0.8333, 0.2044], ["Ga", 0.0, 0.0, 0.2044], ["Ga", 0.1667, 0.3333, 0.2044], ["Ga", 0.3333, 0.6667, 0.2044], ["Ga", 0.3333, 0.1667, 0.2044], ["Ga", 0.5, 0.5, 0.2044], ["Ga", 0.6667, 0.8333, 0.2044], ["Ga", 0.5, 0.0, 0.2044], ["Ga", 0.6667, 0.3333, 0.2044], ["Ga", 0.8333, 0.6667, 0.2044], ["Ga", 0.8333, 0.1667, 0.2044], ["N", 0.1667, 0.6667, 0.217], ["N", 0.3333, 1.0, 0.217], ["N", 0.1667, 0.1667, 0.217], ["N", 0.3333, 0.5, 0.217], ["N", 0.5, 0.8333, 0.217], ["N", 0.5, 0.3333, 0.217], ["N", 0.6667, 0.6667, 0.217], ["N", 0.8333, 1.0, 0.217], ["N", 0.6667, 0.1667, 0.217], ["N", 0.8333, 0.5, 0.217], ["N", 0.0, 0.8333, 0.217], ["N", 1.0, 0.3333, 0.217], ["H", 0.3333, 1.0, 0.2371], ["H", 0.1667, 0.1667, 0.2371], ["H", 0.3333, 0.5, 0.2371], ["H", 0.5, 0.8333, 0.2371], ["H", 0.6667, 0.6667, 0.2371], ["H", 0.6667, 0.1667, 0.2371], ["H", 0.8333, 0.5, 0.2371], ["H", 0.0, 0.8333, 0.2371], ["H", 1.0, 0.3333, 0.2371], ["O", 0.2588, 0.4152, 0.7268], ["N", 0.9772, 0.8733, 0.7594], ["Ca", 0.0403, 0.663, 0.9307], ["Sn", 0.666, 0.3498, 0.761], ["N", 0.7801, 0.0753, 0.651], ["O", 0.6954, 0.8873, 0.5895], ["Ca", 0.0495, 0.6691, 0.7546], ["N", 0.7651, 0.0441, 0.7535], ["N", 0.5641, 0.9918, 0.7032], ["O", 0.8514, 0.1796, 0.9632], ["O", 0.0063, 0.8351, 0.9142], ["O", 0.5075, 0.6999, 0.7319], ["Ca", 0.9473, 0.3936, 0.8023], ["Sn", 0.1614, 0.9885, 0.935], ["O", 0.218, 0.9398, 0.7954], ["N", 0.535, 0.1311, 0.7622], ["O", 0.7719, 0.1798, 0.8104], ["O", 0.3132, 0.0106, 0.9095], ["Sn", 0.9067, 0.1364, 0.5957], ["O", 0.1321, 0.4772, 0.8319], ["Sn", 0.7493, 0.4458, 0.8828], ["Sn", 0.7902, 0.9029, 0.6619], ["O", 0.4133, 0.3485, 0.6359], ["O", 0.5759, 0.6375, 0.8307], ["Sn", 0.5053, 0.8421, 0.9489], ["O", 0.6785, 0.3257, 0.9636], ["Ca", 0.3215, 0.2409, 0.8819], ["N", 0.6616, 0.3246, 0.592], ["O", 0.4766, 0.0711, 0.8214], ["O", 0.8267, 0.6564, 0.9641], ["Sn", 0.44, 0.236, 0.6649], ["O", 0.5499, 0.2974, 0.8836], ["Ca", 0.7299, 0.555, 0.8233], ["Sn", 0.4345, 0.0158, 0.7295], ["Sn", 0.8674, 0.3446, 0.9431], ["O", 0.1764, 0.5547, 0.6429], ["O", 0.7693, 0.622, 0.869], ["N", 0.1284, 0.311, 0.5923], ["O", 0.0638, 0.8447, 0.8416], ["Ca", 0.3486, 0.4645, 0.935], ["O", 0.3608, 0.6505, 0.689], ["O", 0.2683, 0.1431, 0.8389], ["Ca", 0.3185, 0.9573, 0.6136], ["O", 0.2489, 0.5664, 0.7698], ["O", 0.339, 0.4557, 0.8897], ["O", 0.001, 0.0154, 0.5902], ["Sn", 0.6977, 0.1568, 0.679], ["Ca", 0.9521, 0.3211, 0.7339], ["Sn", 0.6529, 0.8979, 0.7263], ["O", 0.0927, 0.554, 0.7211], ["N", 0.806, 0.46, 0.9205], ["O", 0.6413, 0.7205, 0.6495], ["O", 0.0009, 0.5064, 0.9643], ["O", 0.4241, 0.373, 0.6882], ["O", 0.3539, 0.6608, 0.9618], ["O", 0.9917, 0.4919, 0.588], ["O", 0.3001, 0.8176, 0.7377], ["N", 0.7268, 0.8802, 0.8658], ["Ca", 0.8155, 0.8213, 0.9372], ["O", 0.978, 0.9387, 0.6526], ["O", 0.8254, 0.4265, 0.8485], ["O", 0.1967, 0.1813, 0.9213], ["O", 0.9546, 0.638, 0.8015], ["Sn", 0.0079, 0.8415, 0.7993], ["N", 0.6019, 0.22, 0.653], ["O", 0.2951, 0.799, 0.8457], ["O", 0.2689, 0.0711, 0.6506], ["Sn", 0.3967, 0.3173, 0.7258], ["Sn", 0.1579, 0.4941, 0.6061], ["Sn", 0.9239, 0.0208, 0.77], ["Sn", 0.6218, 0.0426, 0.7874], ["O", 0.7147, 0.1706, 0.8877], ["O", 0.3193, 0.6519, 0.5888], ["Ca", 0.1333, 0.9435, 0.6833], ["Sn", 0.8176, 0.0696, 0.8831], ["Sn", 0.4941, 0.3471, 0.6019], ["O", 0.4963, 0.4477, 0.9651], ["O", 0.8167, 0.6438, 0.5879], ["N", 0.0324, 0.24, 0.7786], ["N", 0.3527, 0.2919, 0.7639], ["O", 0.8739, 0.0227, 0.9166], ["N", 0.8974, 0.9459, 0.8103], ["O", 0.6072, 0.4052, 0.7288], ["O", 0.17, 0.3342, 0.9637], ["O", 0.4875, 0.0091, 0.5872], ["O", 0.6217, 0.6048, 0.9208], ["Ca", 0.0553, 0.6265, 0.8473], ["O", 0.4412, 0.8602, 0.6355], ["Ca", 0.5413, 0.1223, 0.9173], ["Sn", 0.2759, 0.9605, 0.8332], ["O", 0.4957, 0.5127, 0.5877], ["Ca", 0.5281, 0.72, 0.612], ["Ca", 0.3453, 0.6571, 0.8147], ["O", 0.6648, 0.838, 0.9648], ["Ca", 0.546, 0.6148, 0.6889], ["N", 0.8971, 0.1769, 0.6352], ["Ca", 0.9309, 0.8512, 0.8742], ["Ca", 0.9581, 0.8146, 0.6144], ["Ca", 0.5636, 0.629, 0.8779], ["Ca", 0.3996, 0.1896, 0.7971], ["O", 0.9998, 0.3189, 0.9197], ["Sn", 0.6916, 0.8476, 0.8262], ["O", 0.5095, 0.0095, 0.9633], ["O", 0.6259, 0.3754, 0.7972], ["Sn", 0.6721, 0.4951, 0.9449], ["O", 0.0044, 0.1852, 0.8666], ["O", 0.1357, 0.8307, 0.5902], ["Sn", 0.297, 0.6287, 0.7285], ["N", 0.0216, 0.0085, 0.9611], ["Sn", 0.0257, 0.1739, 0.9407], ["Sn", 0.8317, 0.494, 0.607], ["Sn", 0.2269, 0.3726, 0.7666], ["Ca", 0.1238, 0.4211, 0.8789], ["Ca", 0.3116, 0.8166, 0.8892], ["O", 0.3501, 0.1166, 0.7092], ["O", 0.5079, 0.8816, 0.9121], ["Ca", 0.0696, 0.1776, 0.8268], ["O", 0.1806, 0.8505, 0.9604], ["N", 0.5533, 0.8508, 0.8009], ["Ca", 0.6398, 0.0973, 0.6177], ["O", 0.1621, 0.7684, 0.6744], ["O", 0.7529, 0.8452, 0.6998], ["O", 0.9051, 0.5879, 0.6396], ["O", 0.3283, 0.1708, 0.5898], ["O", 0.8602, 0.3131, 0.6951], ["Ca", 0.6588, 0.1986, 0.845], ["Sn", 0.3116, 0.7402, 0.6617], ["Ca", 0.9959, 0.5234, 0.6754], ["O", 0.1138, 0.6206, 0.8913], ["O", 0.8689, 0.425, 0.7599], ["Ca", 0.1658, 0.1664, 0.6239]]}, "definitions": "The barrier for holes is the channel's valence edge less the insulator's, and that for electrons is the insulator's conduction edge less the channel's. By our own rule, the glass's valence edge passes over one filled level for every 20 anions, which in oxides usually puts it 0.2 to 0.7 eV under the highest, and with nitrogen can put it further. Its conduction edge passes over up to as many empty levels that are spread over fewer than ten atoms.", "notes_on_the_results": {"known_limit": "Against 12 measured cases on GaN and SiC, ten of this method's conduction edges were within about 0.8 eV, as often high as low. MgO's was about 3 eV too low, and that of an oxide of Al and Ti 1.5 eV too high. So a change in the barrier for electrons between insulators was no better than predicting none. "}, "run_times": ["r²SCAN and HSE06 on the channel's crystal (4 atoms): 11 s on 16 vCPUs (Intel Xeon).", "melt, quench and vibrations of the glass with PET-MAD, 6 runs (113 atoms): 932 to 2,906 s each on 4 vCPUs (AMD EPYC, Intel Xeon).", "r²SCAN relaxation of the glass in the DFT code, 5 runs (113 atoms): 173 to 2,015 s each on 16 vCPUs (Intel Xeon).", "levels of the glass in the DFT code, once with HSE06 and twice with dielectric-dependent PBE0, 4 runs (113 atoms): 506 to 1,066 s each on 16 vCPUs (Intel Xeon).", "r²SCAN relaxation of the glass in the DFT code, with no result: 628 s on 16 vCPUs (Intel Xeon).", "melt and quench of the insulator on the channel with PET-MAD, 10 runs (299 atoms): 781 to 2,345 s each on 16 vCPUs (AMD EPYC, Intel Xeon).", "r²SCAN relaxation of the stack in the DFT code, 10 runs (389 atoms): 481 to 2,051 s each on 16 vCPUs (Intel Xeon)."]}